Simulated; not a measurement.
{"formula": "CaLa2VO6", "space_group": "P2_1/c", "property": "Bader charges", "method": {"name": "r²SCAN+U (U = 1 eV on V), with Bader's analysis of the density", "program": "our DFT code", "known_error": "In our tests on over 100 crystals, our DFT code's and VASP's mean charges of an element differed by 0.01 e in the median, and by about 0.3 e at most, in perchlorates, where our DFT code's match a calculation with all the electrons."}, "notes": ["A Bader charge is not an oxidation state: in a salt it's usually smaller, and in an alloy it also counts how the atoms share the space.", "Our own script averages the atoms' charges, and gives any maximum of the density on a bond between two like atoms of a non-metal or metalloid to those atoms.", "The remaining notes are on the crystal's structure and ground state.", "r²SCAN+U can choose the wrong magnetic order, or give one to a crystal that really has none.", "A U can give moments to a compound with one d electron that really has none, as it does the metal SrVO₃, and VO₂, whose ions really pair."], "caution": "The crystal's structure or ground state is in some doubt; see the notes after the results.", "structure": {"cell": {"a": 5.637, "b": 5.831, "c": 9.848, "beta": 124.14}, "sites": [["Ca", "2a", 0, 0, 0], ["La", "4e", 0.2615, 0.0524, 0.7503], ["V", "2d", 0.5, 0, 0.5], ["O", "4e", 0.165, 0.0407, 0.2699], ["O", "4e", 0.2751, 0.6778, 0.0469], ["O", "4e", 0.3808, 0.2186, 0.062]], "relaxed_in": "r²SCAN+U (U = 1 eV on V)", "starting_structure": "a calculated one from the Alexandria database"}, "values": {"mean_charges_e": {"Ca": 1.53, "La": 2.13, "V": 2.22, "O": -1.34}, "mean_basin_volumes_Å3": {"Ca": 10.7, "La": 18.3, "V": 6.8, "O": 13.3}}, "ground_state": {"method": "r²SCAN+U", "program": "our DFT code", "energy_above_hull_meV_per_atom": 25, "magnetic_order": "ferromagnetic", "kind_of_order_is_decided_in_this_method": false}, "notes_on_the_results": {"notes": ["The remaining notes are on the crystal's structure and ground state.", "The magnetic order is undecided, since the lowest states are too close to rank with confidence.", "The gap depends on the order: in r²SCAN+U and on the same k-points, another state, with opposed spins and no net moment, has a gap that is 0.20 eV wider."]}, "run_times": {"this_property": ["Our DFT code, r²SCAN+U single point with Bader charges (20 atoms, 160 k-points, spin-polarised): 68 s on 16 vCPUs (Intel Xeon)."]}}